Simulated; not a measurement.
{"formula": "C17H10BrNO3", "space_group": "P-1", "property": "refractive index and optical absorption", "method": {"name": "r²SCAN+rVV10 by independent particles, moved to HSE06's gap, without excitons, local fields, phonons or spin–orbit coupling", "program": "dft", "known_error": "In our tests on three crystals of molecules or rare-gas atoms the refractive index was 6 to 9% too high, partly because their relaxed cells are denser than the measured ones."}, "notes": ["Local fields, which are strong in a molecule or a molecular ion, would lower the index most along its bonds, and can halve the birefringence, though they hardly changed a carbonate's.", "The onsets rest on HSE06's gap, which is too narrow in such crystals, and leave out excitons, which lower a real edge and so take back much of that error, or reverse it. In our two tests, that gap lay 0.3 and 0.4 eV above the measured edge of absorption.", "Coordinates of k are in the reciprocal axes of the conventional cell.", "The remaining notes are on the crystal's structure and ground state.", "In a crystal of molecules, the gap in r²SCAN+rVV10 was typically 35 to 45% narrower than by G₀W₀ in our tests."], "values": {"refractive_index_at_long_wavelengths": 1.92, "electronic_permittivity": 3.68, "refractive_index_at_589_nm": 2.02, "refractive_index_at_589_nm_by_polarisation": {"at 31° from a": 1.77, "at 11° from b": 2.01, "at 29° from c": 2.25}, "birefringence_at_long_wavelengths": 0.379, "birefringence_at_589_nm": 0.481, "abbe_number": 10, "onset_of_direct_absorption_at_1_per_μm_eV": 3.15, "onset_above_band_gap_eV": 0.07, "onset_of_direct_absorption_at_10_per_μm_eV": 3.18, "direct_absorption_at_589_nm_per_μm": 0, "efficiency_of_an_ideal_solar_cell_0.5_μm_thick_by_direct_absorption_percent": 3.0}, "structure": {"cell": {"a": 7.357, "b": 7.705, "c": 11.877, "alpha": 97.73, "beta": 93.63, "gamma": 101.77}, "sites": [["C", "2i", -0.0015, 0.2679, 0.1046], ["C", "2i", 0.0154, 0.2515, 0.9883], ["C", "2i", 0.0957, 0.7901, 0.3581], ["C", "2i", 0.1255, 0.2457, 0.3063], ["C", "2i", 0.1258, 0.2176, 0.1794], ["C", "2i", 0.1613, 0.0963, 0.3665], ["C", "2i", 0.1662, 0.191, 0.945], ["C", "2i", 0.1813, 0.8007, 0.4661], ["C", "2i", 0.2529, 0.1259, 0.4786], ["C", "2i", 0.2649, 0.9689, 0.5288], ["C", "2i", 0.2743, 0.1539, 0.1333], ["C", "2i", 0.2973, 0.1443, 0.0179], ["C", "2i", 0.3343, 0.2992, 0.5396], ["C", "2i", 0.3582, 0.9833, 0.6392], ["C", "2i", 0.4221, 0.3059, 0.6449], ["C", "2i", 0.4039, 0.6091, 0.1877], ["C", "2i", 0.435, 0.1513, 0.6936], ["H", "2i", 0.0287, 0.6607, 0.3099], ["H", "2i", 0.0899, 0.7176, 0.069], ["H", "2i", 0.1748, 0.1758, 0.8536], ["H", "2i", 0.1818, 0.6795, 0.5028], ["H", "2i", 0.2535, 0.5796, 0.1943], ["H", "2i", 0.324, 0.4191, 0.5042], ["H", "2i", 0.3729, 0.1127, 0.1901], ["H", "2i", 0.3652, 0.864, 0.6766], ["H", "2i", 0.4152, 0.0981, 0.9841], ["H", "2i", 0.4402, 0.5474, 0.1064], ["O", "2i", 0.0979, 0.3851, 0.3571], ["O", "2i", 0.4713, 0.7994, 0.201], ["O", "2i", 0.4944, 0.546, 0.2796], ["N", "2i", 0.0892, 0.9347, 0.3078], ["Br", "2i", 0.2133, 0.6497, 0.8434]], "relaxed_in": "r²SCAN+rVV10", "starting_structure": "a measured one from the Crystallography Open Database"}, "ground_state": {"method": "r²SCAN+rVV10", "program": "dft", "energy_above_hull_meV_per_atom": 320, "magnetic_order": "none"}, "notes_on_the_results": {"notes": ["Every transition is moved up by 0.72 eV, which makes the least direct gap 3.15 eV, as in HSE06. The band gap in HSE06 is 3.09 eV, and without phonons nothing is absorbed between the two.", "The transition across r²SCAN+rVV10's least direct gap, at a point near k = (0.11, −0.49, 0.37), is weak: its Kane energy 2|p|²/m is 0.50 eV, as a mean over polarisations. The first transition at that point whose mean Kane energy is 1 eV or more lies 1.57 eV higher. But absorption is strong just above that gap, so the transition across the least direct gap doesn't describe the edge.", "Some polarisation reaches 1 per μm at 3.15 eV, and at 3.60 eV all of them do, a spread of 0.45 eV. The first polarisation lies at 49° from c and the last at 17° from a, 67° apart.", "Up to 10 eV, the mean ε₂, smoothed by 0.1 eV, has 5 peaks, of which the lowest in energy and the most prominent are 2.3 at 3.5 eV, 4.3 at 5.0 eV, 4.3 at 5.6 eV and 1.8 at 8.8 eV.", "Sunlight (AM1.5G) offers 1.4 mA/cm² above the band gap of 3.09 eV, of which a film 500 nm thick on a mirror, with no reflection at its front, absorbs 1.2 by direct transitions. With only the radiative loss of a perfect absorber with that gap, a film's efficiency would be 3.0%.", "The remaining notes are on the crystal's structure and ground state.", "Its volume ends 6% smaller than in the measured structure from which it began. The calculation leaves out thermal and zero-point expansion."]}, "run_times": {"this_property": ["HSE06 single point with band energies (64 atoms, 18 k-points, bands at 8 k-points): 45 s on 32 vCPUs (Intel Xeon).", "r²SCAN+rVV10 single point with independent-particle optics (64 atoms, 24 k-points, 264 bands, k·p interpolation between the k-points): 84 s on 16 vCPUs (Intel Xeon).", "r²SCAN+rVV10 single point with independent-particle optics (64 atoms, 24 k-points, 1 k-point for the optics, 83 empty bands): 42 s on 16 vCPUs (Intel Xeon).", "Together these used 58 vCPU-minutes."]}}